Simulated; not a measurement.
{"formula": "ScTaCo2Sb2", "space_group": "Pmn2_1", "property": "electronic permittivity and Born charges", "method": {"name": "HSE06 perturbation theory, with the ions held, on the structure from r²SCAN", "program": "dft", "known_error": "In our tests of HSE06 on 19 crystals without moments, the electronic permittivity was typically 2% from the measured one, and at worst 35% too low."}, "notes": ["The indices and the reflectance, at normal incidence, hold well below the gap and above the vibrations, and the polarisability is by Clausius and Mossotti's relation. A single permittivity is a mean over directions, and the single index and the reflectance follow from the mean electronic permittivity. The principal indices are listed lowest first, and the birefringence is their spread.", "Tensors have x along a and y in the plane of a and b, and a Born tensor is that of the atom at its site's listed position, with a row for each direction of the field. An element's sites are numbered in the structure's order.", "The structure's stability wasn't tested in HSE06.", "The values leave out spin–orbit coupling.", "The remaining notes are on the crystal's structure and ground state.", "r²SCAN puts the magnetic metals Cr, Fe and Co too low in energy beside many of their compounds, so one that has been made can seem unstable, most of all where that element is among its competing phases."], "caution": "Some of these results are doubtful; see the notes after them.", "structure": {"cell": {"a": 4.22, "b": 8.455, "c": 5.975}, "sites": [["Sc", "2a", 0, 0.1231, 0], ["Ta", "2a", 0, 0.6246, 0.0157], ["Co", "2a", 0, 0.3862, 0.2725], ["Co", "2a", 0, 0.8601, 0.2434], ["Sb", "2a", 0, 0.1241, 0.4999], ["Sb", "2a", 0, 0.6277, 0.5176]], "relaxed_in": "r²SCAN", "starting_structure": "a calculated one from the Open Quantum Materials Database"}, "values": {"electronic_permittivity": 15.7, "refractive_index": 3.96, "principal_refractive_indices": [3.953, 3.953, 3.963], "birefringence": 0.01, "reflectance_below_the_gap": 0.356, "electronic_polarisability_Å3_per_formula_unit": 21.1, "electronic_permittivity_tensor": [[15.6, 0, 0], [0, 15.7, 0], [0, 0, 15.6]], "born_charges_e": [{"site": "Sc", "mean": 2.62, "tensor": [[2.51, 0, 0], [0, 2.83, -0.31], [0, -0.05, 2.53]]}, {"site": "Ta", "mean": 3.34, "tensor": [[3.54, 0, 0], [0, 3.11, 0.26], [0, 0, 3.38]]}, {"site": "Co1", "mean": -4.9, "tensor": [[-5.07, 0, 0], [0, -4.56, 0.66], [0, 0.27, -5.07]]}, {"site": "Co2", "mean": -4.58, "tensor": [[-4.44, 0, 0], [0, -4.89, -0.44], [0, -0.15, -4.41]]}, {"site": "Sb1", "mean": 1.64, "tensor": [[1.77, 0, 0], [0, 1.69, 0.09], [0, -0.04, 1.45]]}, {"site": "Sb2", "mean": 1.87, "tensor": [[1.68, 0, 0], [0, 1.82, -0.19], [0, -0.15, 2.12]]}]}, "ground_state": {"method": "r²SCAN", "program": "dft", "energy_above_hull_meV_per_atom": 10, "magnetic_order": "none"}, "notes_on_the_results": {"notes": ["Where the gap without exact exchange is narrow or closed, as it is here, HSE06's electronic permittivity can be far off.", "The remaining notes are on the crystal's structure and ground state.", "The crystal lies 10 meV per atom above another structure of this formula, one from our own calculations in space group I-42d.", "Without spin–orbit coupling, a narrow gap in r²SCAN of a compound of Sb, Te, Hg or Tl can be too wide as well as too narrow."]}, "run_times": {"this_property": ["HSE06 single point (12 atoms, 36 k-points): 34 s on 16 vCPUs (Intel Xeon).", "HSE06 DFPT permittivity and Born charges with their ground state (12 atoms, 36 k-points, further k-points of its own for the field's response): 2.2 min on 16 vCPUs (Intel Xeon).", "Together these used 45 vCPU-minutes."]}}